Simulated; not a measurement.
{"formula": "GdC2", "space_group": "I4/mmm", "property": "the formation energy and the cohesive energy", "method": {"name": "the RPA on formation and cohesion, starting from the crystal as relaxed in r²SCAN", "program": "VASP 6.6.1", "as_run": ["VASP calculated the energy by the RPA, with exact exchange, on r²SCAN's orbitals, for the structure that r²SCAN relaxed, and moved no atom."], "by_quantity": ["formation energy: RPA"], "in_general": "Exact exchange plus correlation in the random-phase approximation (RPA), on r²SCAN's orbitals, for the relaxed crystal, its elements and most free atoms, without vibrations. It takes metals and magnets. In our tests it missed 41 measured formation enthalpies by 0.05 eV per atom on average, and r²SCAN by 0.07. Twelve light insulators' cohesive energies were 0.1 to 0.4 eV per atom below the measurements in Goldzak et al. (2022). VASP gives the exchange and correlation energies. In a second check, our DFT code repeats them for the crystal and most elements, but no free atom. Our own scripts combine and extrapolate runs with several cutoffs, k-meshes, boxes and frozen cores.", "caveats": ["In our two tests on magnetic alloys the RPA was no surer than r²SCAN: both came within 0.02 eV per atom of CoPt's measured formation enthalpy, and bound FePt about 0.1 too strongly.", "The error is judged from the changes with the k-mesh and from tests against a second program. It leaves out the RPA's own error.", "The RPA's orbitals, r²SCAN's and not PBEsol's, were chosen here partly because they matched measured energies and volumes slightly better, in tests that may have included this crystal."]}, "notes": ["VASP calculated the energy by the RPA, with exact exchange, on r²SCAN's orbitals, for the structure that r²SCAN relaxed, and moved no atom.", "In our two tests on magnetic alloys the RPA was no surer than r²SCAN: both came within 0.02 eV per atom of CoPt's measured formation enthalpy, and bound FePt about 0.1 too strongly.", "The error is judged from the changes with the k-mesh and from tests against a second program. It leaves out the RPA's own error. The calculations went as far as 64 k-points for GdC₂, with reduced cutoffs on the finest mesh."], "caution": "Some of these results are doubtful; see the notes after them.", "values": {"formation_energy_by_the_RPA_in_eV_per_atom": -0.32, "cohesive_energy_by_the_RPA_in_eV_per_atom": null}, "structure": {"cell": {"a": 3.723, "c": 6.266}, "sites": [["Gd", "2a", 0, 0, 0], ["C", "4e", 0, 0, 0.397]], "relaxed_in": "r²SCAN", "starting_structure": "a calculated one from the Materials Project"}, "notes_on_the_results": {"notes": ["Formation energy by the RPA: −0.32 ± 0.05 eV per atom, from ferromagnetic hcp Gd (space group P6_3/mmc) and graphite (space group P6_3/mmc), whose energies were found beforehand. VASP has no atomic dataset made for the empty states of Eu, Gd or Yb, and the error has a rough allowance for that. In our tests on four of their compounds, none with trivalent Eu or Yb, two programs' RPA formation energies differed by up to 0.05 eV per atom. Solid Gd and C are as r²SCAN+rVV10 relaxed them.", "r²SCAN itself gives a formation energy of −0.309 eV per atom.", "There is no cohesive energy by the RPA, since this set-up has no energy for a free atom of Gd. r²SCAN itself gives a cohesive energy of 6.73 eV per atom.", "GdC₂ was run with spin, in the magnetic order that it was relaxed in, and r²SCAN's orbitals give it up to 6.5 μB on an atom."], "on_the_method": {"caveats": ["VASP has no atomic dataset made for the empty states of Eu, Gd or Yb, and the error has a rough allowance for that. In our tests on four of their compounds, none with trivalent Eu or Yb, two programs' RPA formation energies differed by up to 0.05 eV per atom."], "uncertainty_of_the_calculation": {"formation energy": "0.05 eV per atom"}}}, "run_times": {"this_calculation": ["Choice of k-meshes: 1 s on 4 vCPUs (Intel Xeon).", "VASP, r²SCAN ground state, 2 runs (6 atoms, spin-polarised): 59 s (18 k-points) and 14 min (3,888 k-points) on 16 vCPUs.", "VASP, RPA@r²SCAN total energy with its ground state (6 atoms, 18 k-points, 540 eV cutoff, all bands, 360 eV response cutoff, spin-polarised): 35 min on 32 vCPUs (AMD EPYC).", "VASP, RPA@r²SCAN total energy at reduced cutoffs with its ground state, 2 runs (6 atoms, 400 eV cutoff, bands to 220 eV, 150 eV response cutoff, spin-polarised): 5.3 min (18 k-points) and 8.5 min (32 k-points) on 16 vCPUs.", "VASP, RPA@r²SCAN total energy at reduced cutoffs with its ground state (6 atoms, 4×4×4 k-mesh, 400 eV cutoff, bands to 220 eV, 150 eV response cutoff, spin-polarised): 18 min on 32 vCPUs (AMD EPYC).", "Together these used 36 vCPU-hours."]}}